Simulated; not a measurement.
{"property": "core-level binding energies and their shifts (XPS)", "surface": "amorphous Al₂O₃ with 7.2 OH per nm²", "species": "What this step leaves on the surface.", "step": "First ligand exchange, on amorphous Al₂O₃ with 7.2 OH per nm²: HfCl₄ binds at O–H and loses Cl as HCl", "equation": "O–H* + HfCl₄ → O–HfCl₃* + HCl", "notation": "A star marks what is bound to the surface.", "molecules": ["HfCl₄, hafnium tetrachloride", "HCl, hydrogen chloride"], "structure_from": "r²SCAN+rVV10 in our DFT code relaxed it, after a search with a learned potential. In that functional the step's energy is -1.43 eV, where a negative one is downhill. That doesn't show that the step occurs, and the product may have lower forms.", "series": ["Core levels after a step on several surfaces: HfCl₄ binds at X–H and loses Cl as HCl, changing the surface", "Core levels after a step on amorphous Al₂O₃ with 7.2 OH per nm²: MCl₄ binds at O–H and loses Cl as HCl, changing the central atom M", "Core levels after a step on amorphous Al₂O₃ with 7.2 OH per nm²: HfL₄ binds at O–H and loses L as HL, changing the ligand L"], "slab": "The slab was cut from a glass that the learned potential PET-MAD-S 1.6 quenched from the melt, and that r²SCAN+rVV10 relaxed to zero stress. Its lower part is held, and carries three split water molecules. That potential placed the water, and annealed the slab, and r²SCAN+rVV10 then chose among several forms. Here its cell has 36 Al, 61 O, 13 H, Hf and 3 Cl in all, on 1.11 nm², which makes 0.90 of the added species per nm². This is one patch of 1.1 nm² of one glass, whose sites differ from each other and from other patches'. The clean face is metastable, as a rearranged form of a slab of 111 atoms lies about 1.0 eV lower in r²SCAN+rVV10.", "definition": "A binding energy is the energy that takes one electron out of that atom's core shell, with the other electrons relaxed and the nuclei held, as in the main line of an X-ray photoelectron spectrum (XPS). It counts from the clean face's vacuum level, with the substrate's own lines held where they are on the clean face, as spectra are aligned in practice. A measured spectrum counts from the sample's Fermi level, and so lies several eV lower, so it's the distances between the lines here, the substrate's included, that compare with one. A shift is this line less the other, so that a positive one is a higher binding energy. Its initial-state part is the change in the depth of the shell's Kohn–Sham level without a hole, and its final-state part is the rest, which is negative where the hole is better screened. Satellites, multiplets and vibrations are left out.", "method": "Plane-wave PAW DFT in VASP 6.6.1, in r²SCAN, HSE06 and PBEsol, all on that one structure, with a cutoff of 450 eV, real-space projectors, Gaussian smearing of 0.05 eV, the Γ point, and the Coulomb kernel cut off across the vacuum. The PAW files are Al_GW, O, H, Hf_sv_GW and Cl_GW. Each energy is the difference of two self-consistent total energies, with and without the hole (ΔSCF). The hole is spherical and has no spin, and the rest of the core is frozen. The runs have no spin. The electron leaves the slab. Our own classical correction turns the thin slab, with a hole in every cell, into a thick solid with one hole. It treats the hole as a charge in a layered dielectric (after Komsa and Pasquarello, Phys. Rev. Lett. 110, 095505, 2013), whose permittivity is the slab's own answer to a field in r²SCAN. With a hole the bands' fillings are held, with few or no empty bands, so VASP's warnings of too few bands and of their order are expected. The energy is minimised until a step gains under 3 meV, or for at most 16 steps (twice, if those still gain over 30), in PBEsol from the ground state's orbitals, and then in each other functional from the last one's. That aims at the state which grows out of the ground state, though where the hole pulls an empty level down, electrons can drift into it. Charges are Bader's, from critic2, and count the hole's own. They're only a rough guide to a shift, since a hole makes its atom's basin swell, and the border between two atoms of one element moves easily. So a species' gain of Bader electrons overstates what the hole draws from the slab, most of all where its atom is bonded to the surface. A bond here is a distance within about 0.4 Å of the sum of two covalent radii.", "scale": "The calculation gives only differences, so each functional is made to match one measured line of each element, which no shift depends on: Hf 4f7/2 at 14.2 eV from the Fermi level in hafnium (as given by the X-Ray Data Booklet), with HSE06 made to match r²SCAN on HfCl4 gas instead; Cl 2p3/2 at 207.39 eV in HCl gas (as given by Beach, 1985); O 1s at 539.9 eV in H2O gas (as given by Ozaki et al., 2016); Al 2p3/2 at 72.7 eV from the Fermi level in aluminium (as given by Preobrajenski et al., 2021), with HSE06 made to match r²SCAN on AlCl3 gas instead. ", "known_errors": "Our lab check was on OH, water and small molecules on oxides, half of them on TiO₂. r²SCAN missed 14 measured shifts between two lines of one element in one sample by 0.30 eV on average, or 11% of their mean size (HSE06 by 0.31 eV and PBEsol by 0.29 eV), and by 1.1 at most, and had the right sign in 14 of the 14 of 0.2 eV or more. It missed 4 distances between lines of unlike elements by 0.34 eV on average, or 0.16% (HSE06 by 0.26 eV and PBEsol by 0.53 eV), and by 0.5 at most. That met our own marks. It had no case like this one, with such a species on this sort of substrate, so these values' errors may be larger. A transition metal's own line in a compound is less sure: r²SCAN missed 6 measured shifts of Ti, Cr, Fe and Co between gases by 0.45 eV on average, or 18% (HSE06 by 0.30 eV). The scale of Hf and Al is set in a metallic crystal, and carries over to other materials less well. On such scales r²SCAN's binding energies of gases were off from measurements by -0.1 to +0.1 eV for Sn, -1.2 to -0.3 eV for Ti, -1.1 to -0.3 eV for Cr, +0.3 to +0.4 eV for Fe and +0.2 to +0.9 eV for Co (at most 0.3%), and no other element was tested. A distance between such a line and another element's has that error too, and shifts between like compounds should be surer. On the molecules by which we chose the PAW files, r²SCAN's shifts differed on average from those of all-electron PySCF, whose whole core relaxes, by 0.04 eV for Hf (2%; 3 molecules; 0.25 eV in the final-state part alone), 0.09 eV for Cl (3%; 7 molecules; 0.03 eV in the final-state part alone), 0.03 eV for O (2%; 8 molecules; 0.05 eV in the final-state part alone) and 0.15 eV for Al (6%; 6 molecules; 0.09 eV in the final-state part alone). In tests on a few insulators and semiconductors, a line moved by 0.03 eV on average and 0.16 at most with the holes twice as far apart, at the same coverage (21 holes, in PBEsol); by 0.03 eV on average and 0.10 at most with a thicker slab (9 holes, in PBEsol); by 0.01 eV on average and 0.08 at most with a finer k-mesh (15 holes, in PBEsol); by 0.03 eV on average and 0.13 at most with a cutoff of 600 eV and exact projectors (9 holes, in r²SCAN). Between our thin slabs of one compound, the distance of the substrate's own lines from each other varies by up to about 0.4 eV (0.7 in SrTiO₃). No shift of a surface species from a free molecule was checked against measurements, and such a one also has the error of the face's vacuum level. The lines are for this coverage, and include the field of the species in the other cells. In three PBEsol tests outside metals, a quarter of the coverage moved a line by 0.14 to 0.37 eV, or 14 to 27% of the species' change to the vacuum level. A line also depends on its structure: bonds 0.02 Å shorter moved one molecule's Hf 4f by 0.22 eV.", "doubts_on_the_structure": ["Each line's atom is described by its bonds in the structure that was used."], "not_calculated": "The lines of 2 further sorts of atom in or beside the species.", "substrate": {"about": "Its own lines are of a hole on one atom near the clean slab's middle, which is only 5 Å under its outermost atoms, moved by their initial-state shifts to the mean of that element's atoms there.", "binding_energy_eV": {"Al 2p3/2": {"r²SCAN": 79.2, "HSE06": 79.16, "PBEsol": 78.93}, "O 1s": {"r²SCAN": 536.03, "HSE06": 535.99, "PBEsol": 536.04}}, "standard_deviation_of_those_atoms'_levels_in_r²SCAN_eV": {"Al": 0.38, "O": 0.44}, "electronic_permittivity_in_the_slab's_middle_in_r²SCAN": 2.8, "change_of_the_vacuum_level_from_the_clean_face's_in_r²SCAN_eV": 1.18}, "lines": [{"line": "Hf 4f7/2", "atom": "Hf1", "which_is": "Hf in Cl3Hf, bonded to 3 Cl, and to 3 O of the surface", "atoms_like_it_with_itself": 1, "bond_lengths_ang": {"Cl": [2.36, 2.42, 2.63], "surface O": [2.03, 2.14, 2.21]}, "height_over_the_clean_face's_outermost_heavy_atom_ang": -0.1, "binding_energy_eV": {"r²SCAN": 22.21, "HSE06": 22.23, "PBEsol": 21.77}, "shifts": [{"from": "free HfCl4's Hf bonded to 4 Cl", "eV": {"r²SCAN": -2.06, "HSE06": -2.04, "PBEsol": -2.12}, "initial-state_part_in_r²SCAN_eV": -1.16, "final-state_part_in_r²SCAN_eV": -0.9}], "in_r²SCAN": {"bader_charge_without_and_with_the_hole_e": [2.53, 2.58], "species'_gain_of_bader_electrons_with_the_hole": 0.44, "correction_for_the_hole's_images_already_included_eV": 2.97}}, {"line": "Cl 2p3/2", "atom": "Cl2", "which_is": "Cl in Cl3Hf, bonded to Hf, and to Al of the surface", "atoms_like_it_with_itself": 1, "bond_lengths_ang": {"Hf": [2.63], "surface Al": [2.36]}, "height_over_the_clean_face's_outermost_heavy_atom_ang": 0.3, "binding_energy_eV": {"r²SCAN": 203.61, "HSE06": 203.62, "PBEsol": 203.62}, "shifts": [{"from": "free HfCl4's Cl bonded to Hf", "eV": {"r²SCAN": -2.52, "HSE06": -2.53, "PBEsol": -2.52}, "initial-state_part_in_r²SCAN_eV": -1.7, "final-state_part_in_r²SCAN_eV": -0.82}], "in_r²SCAN": {"bader_charge_without_and_with_the_hole_e": [-0.75, 0.01], "species'_gain_of_bader_electrons_with_the_hole": 0.16, "correction_for_the_hole's_images_already_included_eV": 2.99}}, {"line": "Cl 2p3/2", "atom": "Cl3", "which_is": "Cl in Cl3Hf, bonded to Hf", "atoms_like_it_with_itself": 1, "bond_lengths_ang": {"Hf": [2.36]}, "height_over_the_clean_face's_outermost_heavy_atom_ang": 2.3, "binding_energy_eV": {"r²SCAN": 203.28, "HSE06": 203.31, "PBEsol": 203.32}, "shifts": [{"from": "free HfCl4's Cl bonded to Hf", "eV": {"r²SCAN": -2.85, "HSE06": -2.84, "PBEsol": -2.82}, "initial-state_part_in_r²SCAN_eV": -1.99, "final-state_part_in_r²SCAN_eV": -0.86}], "in_r²SCAN": {"bader_charge_without_and_with_the_hole_e": [-0.63, 0.09], "species'_gain_of_bader_electrons_with_the_hole": 0.22, "correction_for_the_hole's_images_already_included_eV": 3.19}}, {"line": "Cl 2p3/2", "atom": "Cl4", "which_is": "Cl in Cl3Hf, bonded to Hf", "atoms_like_it_with_itself": 1, "bond_lengths_ang": {"Hf": [2.42]}, "height_over_the_clean_face's_outermost_heavy_atom_ang": 0.0, "binding_energy_eV": {"r²SCAN": 203.68, "HSE06": 203.7, "PBEsol": 203.69}, "shifts": [{"from": "free HfCl4's Cl bonded to Hf", "eV": {"r²SCAN": -2.44, "HSE06": -2.45, "PBEsol": -2.45}, "initial-state_part_in_r²SCAN_eV": -1.5, "final-state_part_in_r²SCAN_eV": -0.94}], "in_r²SCAN": {"bader_charge_without_and_with_the_hole_e": [-0.68, 0.04], "species'_gain_of_bader_electrons_with_the_hole": 0.18, "correction_for_the_hole's_images_already_included_eV": 2.96}}, {"line": "O 1s", "atom": "O5", "which_is": "surface O bonded to H and Al, and to Hf of the species", "atoms_like_it_with_itself": 1, "bond_lengths_ang": {"H": [0.96], "Al": [1.82], "species Hf": [2.14]}, "height_over_the_clean_face's_outermost_heavy_atom_ang": -0.1, "binding_energy_eV": {"r²SCAN": 538.06, "HSE06": 538.05, "PBEsol": 538.0}, "shifts": [{"from": "the substrate's own line", "eV": {"r²SCAN": 2.03, "HSE06": 2.06, "PBEsol": 1.95}, "initial-state_part_in_r²SCAN_eV": 1.39, "final-state_part_in_r²SCAN_eV": 0.64}], "in_r²SCAN": {"bader_charge_without_and_with_the_hole_e": [-1.4, -0.82], "correction_for_the_hole's_images_already_included_eV": 2.95}}, {"line": "Al 2p3/2", "atom": "Al6", "which_is": "surface Al bonded to 5 O, and to Cl of the species", "atoms_like_it_with_itself": 1, "bond_lengths_ang": {"O": [1.86, 1.88, 1.89, 1.9, 2.06], "species Cl": [2.36]}, "height_over_the_clean_face's_outermost_heavy_atom_ang": -2.0, "binding_energy_eV": {"r²SCAN": 79.69, "HSE06": 79.65, "PBEsol": 79.38}, "shifts": [{"from": "the substrate's own line", "eV": {"r²SCAN": 0.49, "HSE06": 0.49, "PBEsol": 0.44}, "initial-state_part_in_r²SCAN_eV": 0.57, "final-state_part_in_r²SCAN_eV": -0.08}], "in_r²SCAN": {"bader_charge_without_and_with_the_hole_e": [2.5, 2.89], "correction_for_the_hole's_images_already_included_eV": 2.79}}, {"line": "O 1s", "atom": "O7", "which_is": "surface O bonded to H and 2 Al", "atoms_like_it_with_itself": 1, "bond_lengths_ang": {"H": [1.0], "Al": [1.8, 1.8]}, "hydrogen_bonds": ["donated to O, 1.69 Å from the H"], "height_over_the_clean_face's_outermost_heavy_atom_ang": -2.5, "binding_energy_eV": {"r²SCAN": 537.93, "HSE06": 537.92, "PBEsol": 537.83}, "shifts": [{"from": "the substrate's own line", "eV": {"r²SCAN": 1.9, "HSE06": 1.93, "PBEsol": 1.79}, "initial-state_part_in_r²SCAN_eV": 1.34, "final-state_part_in_r²SCAN_eV": 0.56}], "in_r²SCAN": {"bader_charge_without_and_with_the_hole_e": [-1.55, -0.91], "correction_for_the_hole's_images_already_included_eV": 2.71}}, {"line": "O 1s", "atom": "O8", "which_is": "surface O bonded to 2 Al, and to Hf of the species", "atoms_like_it_with_itself": 1, "bond_lengths_ang": {"Al": [1.83, 1.9], "species Hf": [2.03]}, "height_over_the_clean_face's_outermost_heavy_atom_ang": -1.3, "binding_energy_eV": {"r²SCAN": 535.55, "HSE06": 535.54, "PBEsol": 535.63}, "shifts": [{"from": "the substrate's own line", "eV": {"r²SCAN": -0.48, "HSE06": -0.45, "PBEsol": -0.41}, "initial-state_part_in_r²SCAN_eV": -0.19, "final-state_part_in_r²SCAN_eV": -0.29}], "in_r²SCAN": {"bader_charge_without_and_with_the_hole_e": [-1.49, -0.87], "correction_for_the_hole's_images_already_included_eV": 2.86}}], "agreement_of_the_functionals": {"shifts_whose_sign_they_agree_on": 8, "shifts_whose_sign_they_disagree_on": 0, "their_mean_span": "0.06 eV, or 3% of the shifts' mean size"}, "clean_face's_top_atoms'_binding_energies_in_r²SCAN_eV": ["O bonded to H and 2 Al, 1.3 Å deep: 537.32", "O bonded to H and 2 Al, 2.4 Å deep: 537.54", "Al bonded to 5 O, 1.4 Å deep: 79.40", "Al bonded to 5 O, 3.2 Å deep: 79.84", "O bonded to H and Al, 0.0 Å deep: 536.31", "O bonded to H and Al, 0.5 Å deep: 537.19", "O bonded to H and 3 Al, 2.9 Å deep: 537.35", "Al bonded to 6 O, 2.8 Å deep: 79.67", "O bonded to 3 Al, 2.8 Å deep: 535.97", "O bonded to 3 Al, 2.8 Å deep: 536.76", "Al bonded to 4 O, 3.0 Å deep: 79.31", "O bonded to 2 Al, 2.5 Å deep: 535.84"], "structure": {"about": "In Å, with z along the outward normal. The atoms with lines are numbered, and the rest of the species and the slab's nearest atoms follow.", "cell_ang": [[10.363, 0.0, 0.0], [-0.074, 10.699, 0.0], [0.0, 0.0, 24.0]], "atoms": ["Hf1 0.00 0.00 0.00", "Cl2 -2.59 0.17 0.39", "Cl3 -0.01 0.16 2.35", "Cl4 2.37 0.47 0.06", "O5 0.32 -2.11 -0.02", "Al6 -2.13 0.55 -1.89", "O7 -7.08 -1.43 -2.44", "O8 -0.64 1.51 -1.20", "H 0.71 -2.60 0.71", "H -8.01 -1.80 -2.37", "Al -6.14 -2.59 -3.44", "Al -7.45 0.28 -2.83", "Al -0.50 -2.70 -1.54", "Al 0.24 1.86 -2.76", "O -3.65 -0.42 -2.35", "O -3.19 2.03 -2.35", "O -0.99 -0.95 -1.74", "O -1.11 0.77 -3.66", "H -1.34 3.48 -0.17", "Al -4.54 1.03 -2.89", "O 0.80 -2.28 -2.85", "O -9.18 0.30 -2.70", "H 3.56 2.85 0.10", "O -7.38 -3.70 -3.88", "H 1.51 3.17 -1.20", "O -5.15 -1.56 -4.45", "O -0.85 3.44 -3.23", "O 1.67 2.86 -2.10", "O -2.03 -3.54 -0.92", "O -7.21 0.50 -4.60", "Al -0.09 -0.82 -3.45", "O -6.17 1.45 -2.34"]}, "run_times": ["the ground state of a slab in VASP, in PBEsol and then r²SCAN and then HSE06, with its answer to a field (114 atoms): 1,355 s on 16 vCPUs (AMD EPYC).", "a core hole of a slab in VASP, in PBEsol and then r²SCAN and then HSE06, 8 runs (114 atoms): 414 to 776 s each on 16 vCPUs (AMD EPYC, Intel Xeon)."]}